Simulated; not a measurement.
{"formula": "K2Mn(SO4)2·2H2O", "space_group": "P-1", "property": "formation and cohesive energy", "units": {"formation energy": "eV per atom", "cohesive energy": "eV per atom"}, "notes": ["The measured volume is a single paper's, mostly at room temperature, and other papers' can differ from it by 1 or 2%.", "These energies are for 0 K, without zero-point motion, and without spin–orbit coupling unless their method names it.", "The starting structure is a measured one from the Crystallography Open Database, with 38 atoms in the primitive cell.", "The ground states with a U are in r²SCAN+U (U = 1.7 eV on Mn) and PBE+U (U = 3.9 eV on Mn).", "Each ground state has the lowest of a few collinear magnetic orders, which needn't be the real crystal's.", "A method without structure_from relaxed the crystal itself. Its time sums all of its runs on this crystal, with any search of magnetic orders. A method with structure_from starts from that ground state, whose runs its time leaves out, and so does one with relaxed_again_from, which then relaxes the crystal by its own method. Runs on elements and free atoms, which many crystals share, are mostly left out too. Machines differ, so like runs' times can differ severalfold. K-points are counted before symmetry."], "caution": "Some of these results are doubtful; see the notes after them.", "calculated": {"the local density approximation": [{"method": "LDA", "program": "our DFT code", "notes": ["Its PAW files were made for PBE, and in tests two programs' LDA formation energies typically differed by 0.01 eV per atom, and by 0.02 in oxides."], "values": {"formation energy": -1.743}, "volume_above_measured_percent": -8.0, "magnetic_order": "antiferromagnetic", "vCPU_hours": 3.7, "longest_run": "Our DFT code, LDA single point with band energies (76 atoms, 60 k-points, bands at 83 k-points, spin-polarised): 3.9 min on 16 vCPUs (Intel Xeon)"}], "GGAs": [{"method": "BLYP", "program": "our DFT code", "values": {"formation energy": -1.422}, "volume_above_measured_percent": 9.1, "magnetic_order": "antiferromagnetic", "vCPU_hours": 3.4, "longest_run": "Our DFT code, BLYP single point (38 atoms, 90 k-points, spin-polarised): 1.8 min on 16 vCPUs (AMD EPYC)"}, {"method": "PBE", "program": "VASP 6.6.1", "values": {"formation energy": -1.468}, "volume_above_measured_percent": 5.4, "magnetic_order": "antiferromagnetic"}, {"method": "PBE", "program": "our DFT code", "values": {"formation energy": -1.467}, "volume_above_measured_percent": 5.4, "magnetic_order": "antiferromagnetic", "vCPU_hours": 2.9, "longest_run": "Our DFT code, PBE single point with band energies (38 atoms, 90 k-points, bands at 118 k-points, spin-polarised): 3.5 min on 16 vCPUs (AMD EPYC)"}, {"method": "PBEsol", "program": "our DFT code", "values": {"formation energy": -1.549}, "volume_above_measured_percent": -0.9, "magnetic_order": "antiferromagnetic", "vCPU_hours": 2.9, "longest_run": "Our DFT code, PBEsol single point with band energies (38 atoms, 90 k-points, bands at 115 k-points, spin-polarised): 89 s on 16 vCPUs (AMD EPYC)"}, {"method": "PBEsol", "program": "VASP 6.6.1", "values": {"formation energy": -1.548}, "volume_above_measured_percent": -0.8, "magnetic_order": "antiferromagnetic"}, {"method": "revPBE", "program": "our DFT code", "caution": "Some of these results are doubtful; see the notes after them.", "values": {"formation energy": -1.357}, "volume_above_measured_percent": 20.2, "magnetic_order": "antiferromagnetic", "vCPU_hours": 4.9, "longest_run": "Our DFT code, revPBE single point with band energies (38 atoms, 80 k-points, bands at 81 k-points, spin-polarised): 3.4 min on 16 vCPUs (Intel Xeon)", "notes_on_the_results": {"notes": ["Its relaxation moved far from the starting structure, so its bonding may differ from the real crystal's."]}}, {"method": "RPBE", "program": "our DFT code", "caution": "Some of these results are doubtful; see the notes after them.", "values": {"formation energy": -1.358}, "volume_above_measured_percent": 21.3, "magnetic_order": "antiferromagnetic", "vCPU_hours": 4.2, "longest_run": "Our DFT code, RPBE relaxation (38 atoms, 24 k-points, spin-polarised, 15 steps): 2.3 min on 16 vCPUs (Intel Xeon)", "notes_on_the_results": {"notes": ["Its relaxation moved far from the starting structure, so its bonding may differ from the real crystal's."]}}], "GGAs with dispersion forces": [{"method": "BEEF-vdW", "program": "VASP 6.6.1", "values": {"formation energy": -1.475}, "volume_above_measured_percent": 7.6, "magnetic_order": "antiferromagnetic"}, {"method": "optB86b-vdW", "program": "VASP 6.6.1", "values": {"formation energy": -1.555}, "volume_above_measured_percent": -1.4, "magnetic_order": "antiferromagnetic"}, {"method": "optB88-vdW", "program": "VASP 6.6.1", "values": {"formation energy": -1.572}, "volume_above_measured_percent": -1.2, "magnetic_order": "antiferromagnetic"}, {"method": "PBE+D3", "program": "our DFT code", "caution": "Some of these results are doubtful; see the notes after them.", "values": {"formation energy": -1.539}, "volume_above_measured_percent": 0.1, "magnetic_order": "antiferromagnetic", "vCPU_hours": 3.2, "longest_run": "Our DFT code, PBE+D3 single point with band energies (76 atoms, 48 k-points, bands at 53 k-points, spin-polarised): 3.0 min on 16 vCPUs (Intel Xeon)"}, {"method": "rev-vdW-DF2", "program": "VASP 6.6.1", "values": {"formation energy": -1.538}, "volume_above_measured_percent": -0.7, "magnetic_order": "antiferromagnetic"}, {"method": "revPBE+D3", "program": "our DFT code", "caution": "Some of these results are doubtful; see the notes after them.", "values": {"formation energy": -1.487}, "volume_above_measured_percent": 1.2, "magnetic_order": "antiferromagnetic", "vCPU_hours": 3.7, "longest_run": "Our DFT code, revPBE+D3 single point with band energies (76 atoms, 48 k-points, bands at 62 k-points, spin-polarised): 2.7 min on 16 vCPUs (AMD EPYC)"}, {"method": "rVV10", "program": "VASP 6.6.1", "values": {"formation energy": -1.536}, "volume_above_measured_percent": -0.9, "magnetic_order": "antiferromagnetic"}, {"method": "vdW-DF-cx", "program": "VASP 6.6.1", "values": {"formation energy": -1.526}, "volume_above_measured_percent": -0.5, "magnetic_order": "antiferromagnetic", "notes_on_the_results": {"notes": ["Its formation energy is from bcc K (space group Im-3m), antiferromagnetic fcc Mn (space group Fm-3m, not its usual form), H₂ molecules, orthorhombic S₈ (space group Fddd) and O₂ molecules."]}}, {"method": "vdW-DF2", "program": "VASP 6.6.1", "values": {"formation energy": -1.503}, "volume_above_measured_percent": 4.4, "magnetic_order": "antiferromagnetic"}, {"method": "vdW-DF3-opt2", "program": "VASP 6.6.1", "values": {"formation energy": -1.568}, "volume_above_measured_percent": -2.1, "magnetic_order": "antiferromagnetic", "notes_on_the_results": {"notes": ["Its formation energy is from bcc K (space group Im-3m), antiferromagnetic fcc Mn (space group Fm-3m, not its usual form), H₂ molecules, orthorhombic S₈ (space group Fddd) and O₂ molecules."]}}], "meta-GGAs": [{"method": "LAK", "program": "VASP 6.6.1", "values": {"formation energy": -1.692}, "volume_above_measured_percent": -2.3, "magnetic_order": "antiferromagnetic"}, {"method": "MS2", "program": "VASP 6.6.1", "values": {"formation energy": -1.515}, "volume_above_measured_percent": 0.2, "magnetic_order": "antiferromagnetic", "notes_on_the_results": {"notes": ["Its formation energy is from bcc K (space group Im-3m), antiferromagnetic distorted δ-Mn (space group I4/mmm, not its usual form), H₂ molecules, orthorhombic S₈ (space group Fddd) and O₂ molecules."]}}, {"method": "revTPSS", "program": "VASP 6.6.1", "notes": ["In our tests this functional took one or more elements, which it isn't run on, to energies that seem too low by over 0.1 eV per atom. A compound could do the same."], "values": {"formation energy": -1.412}, "volume_above_measured_percent": 3.4, "magnetic_order": "antiferromagnetic"}, {"method": "r²SCAN", "program": "our DFT code", "values": {"formation energy": -1.643, "cohesive energy": 4.2}, "volume_above_measured_percent": -0.9, "magnetic_order": "antiferromagnetic", "vCPU_hours": 2.8, "longest_run": "Our DFT code, r²SCAN single point with band energies (38 atoms, 90 k-points, bands at 115 k-points, spin-polarised): 1.9 min on 16 vCPUs (AMD EPYC)", "notes_on_the_results": {"notes": ["Its formation energy is from bcc K (space group Im-3m), antiferromagnetic δ-Mn (space group Im-3m, lower in r²SCAN than its usual form), H₂ molecules, orthorhombic S₈ (space group Fddd) and O₂ molecules."]}}, {"method": "r²SCAN", "program": "VASP 6.6.1", "values": {"formation energy": -1.644, "cohesive energy": 4.18}, "volume_above_measured_percent": -1.1, "magnetic_order": "antiferromagnetic", "notes_on_the_results": {"notes": ["Its formation energy is from bcc K (space group Im-3m), antiferromagnetic δ-Mn (space group Im-3m, lower in r²SCAN than its usual form), H₂ molecules, orthorhombic S₈ (space group Fddd) and O₂ molecules."]}}, {"method": "r²SCAN+D3", "program": "our DFT code", "caution": "Some of these results are doubtful; see the notes after them.", "values": {"formation energy": -1.68}, "volume_above_measured_percent": -2.3, "magnetic_order": "antiferromagnetic", "vCPU_hours": 3.2, "longest_run": "Our DFT code, r²SCAN+D3 single point with band energies (38 atoms, 90 k-points, bands at 115 k-points, spin-polarised): 2.9 min on 16 vCPUs (AMD EPYC)"}, {"method": "r²SCAN+D4", "program": "our DFT code", "values": {"formation energy": -1.673}, "volume_above_measured_percent": -2.6, "magnetic_order": "antiferromagnetic", "vCPU_hours": 4.3, "longest_run": "Our DFT code, r²SCAN+D4 single point (76 atoms, 56 k-points, spin-polarised): 3.2 min on 16 vCPUs (Intel Xeon)"}, {"method": "r²SCAN+rVV10", "program": "our DFT code", "values": {"formation energy": -1.684, "cohesive energy": 4.28}, "volume_above_measured_percent": -3.7, "magnetic_order": "antiferromagnetic", "vCPU_hours": 3.7, "longest_run": "Our DFT code, r²SCAN+rVV10 single point with band energies (76 atoms, 56 k-points, bands at 90 k-points, spin-polarised): 2.6 min on 16 vCPUs (AMD EPYC)", "notes_on_the_results": {"notes": ["Its formation energy is from bcc K (space group Im-3m), antiferromagnetic δ-Mn (space group Im-3m, lower in r²SCAN+rVV10 than its usual form), H₂ molecules, orthorhombic S₈ (space group Fddd) and O₂ molecules."]}}, {"method": "SCAN", "program": "VASP 6.6.1", "values": {"formation energy": -1.666}, "volume_above_measured_percent": -2.5, "magnetic_order": "antiferromagnetic"}], "functionals with a Hubbard U": [{"method": "PBE+U", "program": "our DFT code", "is_fitted_to_such_measurements": true, "notes": ["The reference energies of O₂, F₂, Cl₂ and each metal with a U, and most values of U, were fitted to measured formation enthalpies, which may have included this crystal's."], "values": {"formation energy": -1.803}, "volume_above_measured_percent": 6.0, "magnetic_order": "antiferromagnetic", "vCPU_hours": 2.6, "longest_run": "Our DFT code, PBE+U single point with band energies (38 atoms, 90 k-points, bands at 93 k-points, spin-polarised): 1.7 min on 16 vCPUs (AMD EPYC)"}, {"method": "r²SCAN+U", "program": "our DFT code", "is_fitted_to_such_measurements": true, "notes": ["The reference energies of O₂, F₂, Cl₂ and each metal with a U, and most values of U, were fitted to measured formation enthalpies, which may have included this crystal's."], "values": {"formation energy": -1.728}, "volume_above_measured_percent": -0.7, "magnetic_order": "antiferromagnetic", "vCPU_hours": 2.9, "longest_run": "Our DFT code, r²SCAN+U single point with band energies (38 atoms, 90 k-points, bands at 114 k-points, spin-polarised): 2.2 min on 16 vCPUs (AMD EPYC)"}], "hybrid functionals": [{"method": "B3LYP", "program": "our DFT code", "values": {"formation energy": -1.591}, "volume_above_measured_percent": 4.9, "magnetic_order": "antiferromagnetic", "vCPU_hours": 9.4, "longest_run": "Our DFT code, B3LYP single point (38 atoms, 12 k-points, spin-polarised): 5.6 min on 16 vCPUs (AMD EPYC)"}, {"method": "HSE06", "program": "our DFT code", "values": {"formation energy": -1.608}, "volume_above_measured_percent": 2.5, "magnetic_order": "antiferromagnetic", "vCPU_hours": 9.0, "longest_run": "Our DFT code, HSE06 single point (38 atoms, 12 k-points, spin-polarised): 5.6 min on 16 vCPUs (Intel Xeon)"}, {"method": "HSE06+D3", "program": "our DFT code", "caution": "Some of these results are doubtful; see the notes after them.", "values": {}, "volume_above_measured_percent": -2.5, "magnetic_order": "antiferromagnetic", "vCPU_hours": 13, "longest_run": "Our DFT code, HSE06+D3 single point (76 atoms, 6 k-points, spin-polarised): 7.0 min on 32 vCPUs (AMD EPYC)", "notes_on_the_results": {"notes": ["Its formation energy is from bcc K (space group Im-3m), δ-Mn (space group Im-3m, not its usual form, ferromagnetic in the lowest state that our search found in HSE06+D3, unlike the real metal), H₂ molecules, orthorhombic S₈ (space group Fddd) and O₂ molecules."]}}, {"method": "HSEsol", "program": "our DFT code", "values": {"formation energy": -1.687}, "volume_above_measured_percent": -2.1, "magnetic_order": "antiferromagnetic", "vCPU_hours": 30, "longest_run": "Our DFT code, HSEsol relaxation (38 atoms, 12 k-points, spin-polarised, 10 steps): 38 min on 16 vCPUs (Intel Xeon)"}, {"method": "PBE0", "program": "our DFT code", "values": {"formation energy": -1.614}, "volume_above_measured_percent": 2.3, "magnetic_order": "antiferromagnetic", "vCPU_hours": 9.7, "longest_run": "Our DFT code, PBE0 single point (38 atoms, 12 k-points, spin-polarised): 6.1 min on 16 vCPUs (AMD EPYC)"}, {"method": "r²SCAN0", "program": "our DFT code", "values": {"formation energy": -1.708}, "volume_above_measured_percent": -1.8, "magnetic_order": "antiferromagnetic", "vCPU_hours": 9.9, "longest_run": "Our DFT code, r²SCAN0 single point (38 atoms, 12 k-points, spin-polarised): 6.9 min on 16 vCPUs (AMD EPYC)"}, {"method": "r²SCANh", "program": "our DFT code", "values": {"formation energy": -1.673}, "volume_above_measured_percent": -1.3, "magnetic_order": "antiferromagnetic", "vCPU_hours": 7.8, "longest_run": "Our DFT code, r²SCANh single point (38 atoms, 12 k-points, spin-polarised): 4.7 min on 16 vCPUs (AMD EPYC)"}]}, "without_a_value": [{"methods": ["AM05 in VASP"], "why": "It ran, and gave no value of this that we count. Its report says: Elemental S couldn't be calculated in AM05, so there is no formation energy."}, {"methods": ["r²SCAN in ABINIT"], "why": "It gave no result. Our own script stopped ABINIT's run of band energies, because its log had been silent for 30 minutes. But ABINIT logs only the first k-point of such a run, so it was probably still working. That is listed as an error, though the stop was ours."}, {"methods": ["r²SCAN-L in VASP"], "why": "Our set-up doesn't run it."}, {"methods": ["OFR2 in VASP"], "why": "Our set-up doesn't run it."}], "notes_on_the_results": {"notes_on_several_methods": [{"methods": ["BLYP", "PBE", "PBEsol", "revPBE", "RPBE", "BEEF-vdW"], "note": "Its formation energy is from bcc K (space group Im-3m), α-Mn (space group I-43m, taken as ferrimagnetic, unlike the real metal), H₂ molecules, orthorhombic S₈ (space group Fddd) and O₂ molecules."}, {"methods": ["optB86b-vdW", "optB88-vdW", "PBE+D3", "rev-vdW-DF2", "revPBE+D3", "rVV10", "vdW-DF2", "revTPSS"], "note": "Its formation energy is from bcc K (space group Im-3m), antiferromagnetic γ-Mn (space group I4/mmm, not its usual form), H₂ molecules, orthorhombic S₈ (space group Fddd) and O₂ molecules."}, {"methods": ["PBE+D3", "revPBE+D3", "r²SCAN+D3", "HSE06+D3"], "note": "D3's coefficients change steeply with this crystal's size, which may have given it a false cell, energy, modulus or magnetic order."}, {"methods": ["LAK", "r²SCAN+D3", "r²SCAN+D4", "SCAN", "B3LYP", "HSE06", "HSEsol", "PBE0", "r²SCAN0", "r²SCANh"], "note": "Its formation energy is from bcc K (space group Im-3m), antiferromagnetic δ-Mn (space group Im-3m, not its usual form), H₂ molecules, orthorhombic S₈ (space group Fddd) and O₂ molecules."}]}}